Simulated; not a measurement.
{"formula": "LaCo2Si2", "space_group": "I4/mmm", "property": "orbital make-up of the electronic states", "method": {"name": "r²SCAN, with Löwdin's projections of the states", "program": "our DFT code", "known_error": "In our tests on 61 crystals, our DFT code and VASP agreed within 0.05 eV on a centre and 1 point on a share nine times in ten, but another choice of orbitals often changes a share by 10 to 60% of itself, and typically moves a centre by 0.1 eV, or by 0.3 for an early metal's d and 0.7 for a metal's p."}, "notes": ["Our DFT code projects the states on free atoms' orbitals, made orthogonal by Löwdin's method, and our own script averages over energy, so counts and shares are approximate.", "A shell's centre is the mean energy of the middle 80% of its filled states, over all its element's atoms, and its marks are the means around their 10% and 90% points. Its count includes its share of the bonds, so a formally empty shell has one too.", "Energies are from the Fermi level, and states are counted down to −12 eV, or −17 for La 5d and Si 3p. A shell may have gaps between its marks, so its centre is a mean and needn't be a level. Weight in a distant band can pull a mark far out, and the centre too.", "Densities of states are of both spins, and are converged to about 5%, except beside narrow peaks and in dips. Those at the Fermi level are averaged over about 0.1 eV, so beside a steep edge they take in its tail.", "The rest of the states lies in shells that aren't named, such as most elements' outer s, or in no orbital, as between the atoms. Most metals' empty p shells aren't projected on, so their neighbours' counts and shares take in part of that weight.", "The d shell of La is wide enough to take in part of the neighbours' states, so its weight in the filled states and at the Fermi level can be too high.", "The f shell of La is empty in the free atom, so its count is mixed in from other states, and its weight in the filled states and at the Fermi level depends much on the projection.", "The remaining notes are on the crystal's structure and ground state.", "r²SCAN can give a metal moments that are too large, or that the real one lacks, and can choose the wrong order."], "caution": "The crystal's structure or ground state is in some doubt; see the notes after the results.", "values": {"filled_shells": {"La 5d": {"electrons_per_atom": 2.3, "centre_eV": -2.91, "lower_mark_eV": -8.2, "upper_mark_eV": -0.4}, "La 4f": {"electrons_per_atom": 0.2, "centre_eV": -2.01, "lower_mark_eV": -5.4, "upper_mark_eV": -0.3}, "Co 3d": {"electrons_per_atom": 7.9, "centre_eV": -2.07, "lower_mark_eV": -3.7, "upper_mark_eV": -0.8}, "Si 3p": {"electrons_per_atom": 2.9, "centre_eV": -3.31, "lower_mark_eV": -6.5, "upper_mark_eV": -1.2}}, "states_at_the_fermi_level_per_eV_per_atom": 0.58, "mean_states_per_eV_per_atom_in_ranges_from_the_fermi_level": {"−1.5 to 0 eV": 0.93, "−0.3 to 0 eV": 0.61, "0 to 0.3 eV": 0.54, "0 to 1.5 eV": 0.57}, "shares_at_the_fermi_level_percent": {"Co 3d": 43, "La 5d": 25, "Si 3p": 19, "La 4f": 3, "the rest": 10}, "states_at_the_fermi_level_per_eV_per_atom_of_its_element": {"La 5d": 0.73, "La 4f": 0.074, "Co 3d": 0.63, "Si 3p": 0.28}}, "structure": {"cell": {"a": 4.012, "c": 10.074}, "sites": [["La", "2a", 0, 0, 0], ["Co", "4d", 0, 0.5, 0.25], ["Si", "4e", 0, 0, 0.3579]], "relaxed_in": "r²SCAN", "starting_structure": "a calculated one from the Materials Project"}, "ground_state": {"method": "r²SCAN", "program": "our DFT code", "energy_above_hull_meV_per_atom": 0, "magnetic_order": "antiferromagnetic"}, "notes_on_the_results": {"notes": ["Within 1.5 eV of the Fermi level the density of states, per eV and atom and averaged over about 0.1 eV, is highest (1.85) at the lower end of that range. Within 1.5 eV of the Fermi level it is lowest (0.26) at the upper end of that range.", "The remaining notes are on the crystal's structure and ground state.", "In its magnetic order, a distortion strains the crystal by up to 1.2%, which is averaged out in the structure that is given."]}, "run_times": {"this_property": ["Our DFT code, r²SCAN single point with density of states (10 atoms, 7×7×7 k-mesh, 2,028-point k-mesh for the density of states, spin-polarised): 53 s on 16 vCPUs (AMD EPYC)."]}}